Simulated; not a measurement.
{"series": "H at one Si vacancy (at Si110, a vacancy of Si) in a stack of Si₄O₅N₂ on Si(001), by the number of passivating atoms", "what_changes": "the number of passivating atoms", "about": "These values are gathered from the members' own records, and the series may have further members that aren't given here. A pair of members is compared in the methods that have both. The methods disagree on it if two put it in opposite orders, each by more than any stated margin, and it's otherwise too close to tell if one is within that margin. Signs are counted likewise. A percentage is null where the mean size is within the margin. Agreement between methods doesn't show that they're right.", "quantities": [{"quantity": "the binding energy against the free atoms or radicals, in eV, with the Fermi level at mid-gap in Si", "methods_and_checks": ["Plane-wave PAW DFT, with waves that fade out about a cutoff of 510 eV and end at 561, the one k-point (¼, ¼, ¼) and 0.01 eV of Gaussian smearing. The meta-GGA r²SCAN and the screened hybrid HSE06 each relaxed all the atoms, at a fixed lattice. The learned potential PET-MAD proposed the forms. Each defect is in its lowest held charge, and a group such as OH is whole unless a note says otherwise. A layer's band edges are calculated apart, in the same functional on a k-mesh, and lined up by the potential at its inner atoms. They are the bulk material's, and lack a thin layer's confinement, though a monolayer's are those of the lone sheet. A crystal's have r²SCAN's shift from spin–orbit coupling, which nothing else has, and a glass's lie in the tails of its bands. Against 10 measured activation energies of H₂'s reaction with dangling bonds and of the H's loss, with zero-point terms, HSE06 was 0.35 eV off on average (16% of their size). That missed our marks, but beat predicting no change between like cases. The others' mean misses were: HISS 0.36 eV (17%), r²SCAN 0.39 eV (18%). At the Si and Ge of a channel, its barriers counted from H₂ in the gas were on average 0.33 eV too low (21%), and its energies to free an H atom 0.48 eV too high (18%). Some of the measured barriers count from H₂ dissolved in the oxide, which could move that first error by 0.1 eV (6%) either way. Those are all in Si, SiGe, SiC or SiO₂, and no other material's, passivant's or step's energy was checked. r²SCAN's anharmonic X–H stretches were on average 2.6% from 12 measured ones, some of them on free surfaces. That failed our check, as it did no better between like cases than predicting no change. Against 10 measured levels of dangling bonds at Si and SiC under SiO₂, HSE06 was 0.58 eV off on average (28% of the gap). That failed our check, as it did no better between like cases than predicting no change. On Si its +1/0 levels were on average 0.31 eV too low (28%), and its 0/−1 levels 0.13 eV too high (12%). On SiC those of a C adatom over a second-layer C, which may not be the measured centre, were 2.01 eV too high (62%). Against 46 measured levels of main-group defects in bulk crystals, placed in the middle of such stacks' channels, HSE06 gave a value for 43, and was 0.13 eV off on average (7% of the gap). That missed our marks, but beat predicting no change between like cases. Against 24 measured levels of transition metals placed likewise, HSE06 was 0.18 eV off on average (13% of the gap). That passed our check. Against 9 measured levels in insulators, which are less surely assigned, HSE06 gave a value for 7, and was 0.54 eV off on average (8% of the insulator's calculated gap), mostly too low. That missed our marks, but beat predicting no change between like cases. Against 36 measured valence offsets at insulators, HSE06 was 0.73 eV off on average (36% of their size), mostly too low. That missed our marks, but beat predicting no change between like cases. HSE06's isotropic hyperfine couplings were a median of 22% from 9 measured ones. That missed our marks, but beat predicting no change between like cases."], "members": [{"member": "H", "note": "At mid-gap HSE06 has the charge 0 when bare, and +1 with the passivant. In HSE06's charge +2 the passivant has left the vacancy's neighbours, and bonds only to N131. That charge's energies and levels are those of the open vacancy with the passivant beside it. In HSE06's charge +1 the passivant has left the defect's own atoms, and bonds to Si169. Bare: In r²SCAN charge −1 lies 0.47 eV lower, by its relaxation alone, once the defect has moved to a site nearby, which isn't counted here. Bare: In r²SCAN charge −2 lies 0.80 eV lower, by its relaxation alone, once the defect has moved to a site nearby, which isn't counted here. Bare: In HSE06's charge +2 the defect's rebonding has left Si116 short of a bond, about 4 Å away and 1.1 Å into the Si from interface 1, Si(001) under Si₄O₅N₂. A carrier on such an atom counts as staying at the defect, but the place given and the model of the images don't follow it there. With the passivant: In HSE06's charge +1 a neighbouring O has moved into the vacant site and left its own, which makes another defect. So a level between such a charge and another joins two different defects. With the passivant: In charge −1 the atoms ended in different forms in HSE06 and r²SCAN, so part of their difference is one of structure. With the passivant: In HSE06's charge 0 and −1 one of the stack's own H atoms has left its bond (Si112–H119), which makes another defect. Its energy and levels include that reaction.", "HSE06": 3.38, "HISS": 3.66, "r²SCAN": 3.3}, {"member": "2 H", "note": "Bare: In r²SCAN charge −1 lies 0.47 eV lower, by its relaxation alone, once the defect has moved to a site nearby, which isn't counted here. Bare: In r²SCAN charge −2 lies 0.80 eV lower, by its relaxation alone, once the defect has moved to a site nearby, which isn't counted here. Bare: In HSE06's charge +2 the defect's rebonding has left Si116 short of a bond, about 4 Å away and 1.1 Å into the Si from interface 1, Si(001) under Si₄O₅N₂. A carrier on such an atom counts as staying at the defect, but the place given and the model of the images don't follow it there. With the passivant: In HSE06 these atoms have left their sites in the clean stack, by up to 2.2 Å: in charge 0, O224. The energies and levels of such a charge include that rearrangement. With the passivant: In charge +2 the atoms ended in different forms in HSE06 and r²SCAN, so part of their difference is one of structure.", "HSE06": 6.42, "HISS": 6.78, "r²SCAN": 6.48}, {"member": "3 H", "note": "At mid-gap HSE06 has the charge 0 when bare, and +1 with the passivant. Bare: In r²SCAN charge −1 lies 0.47 eV lower, by its relaxation alone, once the defect has moved to a site nearby, which isn't counted here. Bare: In r²SCAN charge −2 lies 0.80 eV lower, by its relaxation alone, once the defect has moved to a site nearby, which isn't counted here. Bare: In HSE06's charge +2 the defect's rebonding has left Si116 short of a bond, about 4 Å away and 1.1 Å into the Si from interface 1, Si(001) under Si₄O₅N₂. A carrier on such an atom counts as staying at the defect, but the place given and the model of the images don't follow it there. With the passivant: In HSE06 these atoms have left their sites in the clean stack, by up to 1.6 Å: in charge +3, Si176. The energies and levels of such a charge include that rearrangement.", "HSE06": 8.61, "HISS": 9.06, "r²SCAN": 8.66}, {"member": "4 H", "note": "Bare: In r²SCAN charge −1 lies 0.47 eV lower, by its relaxation alone, once the defect has moved to a site nearby, which isn't counted here. Bare: In r²SCAN charge −2 lies 0.80 eV lower, by its relaxation alone, once the defect has moved to a site nearby, which isn't counted here. Bare: In HSE06's charge +2 the defect's rebonding has left Si116 short of a bond, about 4 Å away and 1.1 Å into the Si from interface 1, Si(001) under Si₄O₅N₂. A carrier on such an atom counts as staying at the defect, but the place given and the model of the images don't follow it there. With the passivant: In HSE06's charge +1 one of the stack's own H atoms has left its bond (Si112–H119), which makes another defect. Its energy and levels include that reaction.", "HSE06": 11.71, "HISS": 12.23, "r²SCAN": 11.79}], "agreement": {"margin": 0.05, "all methods": {"on_each_member's_sign": {"agree": 4, "disagree": 0}, "on_each_pair's_order": {"agree": 6, "disagree": 0}}, "HISS against HSE06": {"on_each_member's_sign": {"agree": 4, "disagree": 0}, "on_each_pair's_order": {"agree": 6, "disagree": 0}, "mean_difference": 0.403, "mean_absolute_difference_as_percent_of_the_mean_size": 5.3, "mean_absolute_difference_in_changes_between_members_as_percent_of_their_mean_size": 3.0}, "r²SCAN against HSE06": {"on_each_member's_sign": {"agree": 4, "disagree": 0}, "on_each_pair's_order": {"agree": 6, "disagree": 0}, "mean_difference": 0.0275, "mean_absolute_difference_as_percent_of_the_mean_size": 0.9, "mean_absolute_difference_in_changes_between_members_as_percent_of_their_mean_size": 1.8}}}, {"quantity": "the energy that passivation takes up, in eV, with atoms exchanged with their elements and the Fermi level at mid-gap in Si", "methods_and_checks": ["Plane-wave PAW DFT, with waves that fade out about a cutoff of 510 eV and end at 561, the one k-point (¼, ¼, ¼) and 0.01 eV of Gaussian smearing. The meta-GGA r²SCAN and the screened hybrid HSE06 each relaxed all the atoms, at a fixed lattice. The learned potential PET-MAD proposed the forms. Each defect is in its lowest held charge, and a group such as OH is whole unless a note says otherwise. A layer's band edges are calculated apart, in the same functional on a k-mesh, and lined up by the potential at its inner atoms. They are the bulk material's, and lack a thin layer's confinement, though a monolayer's are those of the lone sheet. A crystal's have r²SCAN's shift from spin–orbit coupling, which nothing else has, and a glass's lie in the tails of its bands. Against 10 measured activation energies of H₂'s reaction with dangling bonds and of the H's loss, with zero-point terms, HSE06 was 0.35 eV off on average (16% of their size). That missed our marks, but beat predicting no change between like cases. The others' mean misses were: HISS 0.36 eV (17%), r²SCAN 0.39 eV (18%). At the Si and Ge of a channel, its barriers counted from H₂ in the gas were on average 0.33 eV too low (21%), and its energies to free an H atom 0.48 eV too high (18%). Some of the measured barriers count from H₂ dissolved in the oxide, which could move that first error by 0.1 eV (6%) either way. Those are all in Si, SiGe, SiC or SiO₂, and no other material's, passivant's or step's energy was checked. r²SCAN's anharmonic X–H stretches were on average 2.6% from 12 measured ones, some of them on free surfaces. That failed our check, as it did no better between like cases than predicting no change. Against 10 measured levels of dangling bonds at Si and SiC under SiO₂, HSE06 was 0.58 eV off on average (28% of the gap). That failed our check, as it did no better between like cases than predicting no change. On Si its +1/0 levels were on average 0.31 eV too low (28%), and its 0/−1 levels 0.13 eV too high (12%). On SiC those of a C adatom over a second-layer C, which may not be the measured centre, were 2.01 eV too high (62%). Against 46 measured levels of main-group defects in bulk crystals, placed in the middle of such stacks' channels, HSE06 gave a value for 43, and was 0.13 eV off on average (7% of the gap). That missed our marks, but beat predicting no change between like cases. Against 24 measured levels of transition metals placed likewise, HSE06 was 0.18 eV off on average (13% of the gap). That passed our check. Against 9 measured levels in insulators, which are less surely assigned, HSE06 gave a value for 7, and was 0.54 eV off on average (8% of the insulator's calculated gap), mostly too low. That missed our marks, but beat predicting no change between like cases. Against 36 measured valence offsets at insulators, HSE06 was 0.73 eV off on average (36% of their size), mostly too low. That missed our marks, but beat predicting no change between like cases. HSE06's isotropic hyperfine couplings were a median of 22% from 9 measured ones. That missed our marks, but beat predicting no change between like cases."], "members": [{"member": "H", "note": "At mid-gap HSE06 has the charge 0 when bare, and +1 with the passivant. In HSE06's charge +2 the passivant has left the vacancy's neighbours, and bonds only to N131. That charge's energies and levels are those of the open vacancy with the passivant beside it. In HSE06's charge +1 the passivant has left the defect's own atoms, and bonds to Si169. Bare: In r²SCAN charge −1 lies 0.47 eV lower, by its relaxation alone, once the defect has moved to a site nearby, which isn't counted here. Bare: In r²SCAN charge −2 lies 0.80 eV lower, by its relaxation alone, once the defect has moved to a site nearby, which isn't counted here. Bare: In HSE06's charge +2 the defect's rebonding has left Si116 short of a bond, about 4 Å away and 1.1 Å into the Si from interface 1, Si(001) under Si₄O₅N₂. A carrier on such an atom counts as staying at the defect, but the place given and the model of the images don't follow it there. With the passivant: In HSE06's charge +1 a neighbouring O has moved into the vacant site and left its own, which makes another defect. So a level between such a charge and another joins two different defects. With the passivant: In charge −1 the atoms ended in different forms in HSE06 and r²SCAN, so part of their difference is one of structure. With the passivant: In HSE06's charge 0 and −1 one of the stack's own H atoms has left its bond (Si112–H119), which makes another defect. Its energy and levels include that reaction.", "HSE06": -1.12, "HISS": -1.4, "r²SCAN": -0.97}, {"member": "2 H", "note": "Bare: In r²SCAN charge −1 lies 0.47 eV lower, by its relaxation alone, once the defect has moved to a site nearby, which isn't counted here. Bare: In r²SCAN charge −2 lies 0.80 eV lower, by its relaxation alone, once the defect has moved to a site nearby, which isn't counted here. Bare: In HSE06's charge +2 the defect's rebonding has left Si116 short of a bond, about 4 Å away and 1.1 Å into the Si from interface 1, Si(001) under Si₄O₅N₂. A carrier on such an atom counts as staying at the defect, but the place given and the model of the images don't follow it there. With the passivant: In HSE06 these atoms have left their sites in the clean stack, by up to 2.2 Å: in charge 0, O224. The energies and levels of such a charge include that rearrangement. With the passivant: In charge +2 the atoms ended in different forms in HSE06 and r²SCAN, so part of their difference is one of structure.", "HSE06": -1.89, "HISS": -2.26, "r²SCAN": -1.81}, {"member": "3 H", "note": "At mid-gap HSE06 has the charge 0 when bare, and +1 with the passivant. Bare: In r²SCAN charge −1 lies 0.47 eV lower, by its relaxation alone, once the defect has moved to a site nearby, which isn't counted here. Bare: In r²SCAN charge −2 lies 0.80 eV lower, by its relaxation alone, once the defect has moved to a site nearby, which isn't counted here. Bare: In HSE06's charge +2 the defect's rebonding has left Si116 short of a bond, about 4 Å away and 1.1 Å into the Si from interface 1, Si(001) under Si₄O₅N₂. A carrier on such an atom counts as staying at the defect, but the place given and the model of the images don't follow it there. With the passivant: In HSE06 these atoms have left their sites in the clean stack, by up to 1.6 Å: in charge +3, Si176. The energies and levels of such a charge include that rearrangement.", "HSE06": -1.82, "HISS": -2.27, "r²SCAN": -1.66}, {"member": "4 H", "note": "Bare: In r²SCAN charge −1 lies 0.47 eV lower, by its relaxation alone, once the defect has moved to a site nearby, which isn't counted here. Bare: In r²SCAN charge −2 lies 0.80 eV lower, by its relaxation alone, once the defect has moved to a site nearby, which isn't counted here. Bare: In HSE06's charge +2 the defect's rebonding has left Si116 short of a bond, about 4 Å away and 1.1 Å into the Si from interface 1, Si(001) under Si₄O₅N₂. A carrier on such an atom counts as staying at the defect, but the place given and the model of the images don't follow it there. With the passivant: In HSE06's charge +1 one of the stack's own H atoms has left its bond (Si112–H119), which makes another defect. Its energy and levels include that reaction.", "HSE06": -2.65, "HISS": -3.18, "r²SCAN": -2.46}], "agreement": {"margin": 0.05, "all methods": {"on_each_member's_sign": {"agree": 4, "disagree": 0}, "on_each_pair's_order": {"agree": 5, "disagree": 0, "too_close_to_tell": 1}}, "HISS against HSE06": {"on_each_member's_sign": {"agree": 4, "disagree": 0}, "on_each_pair's_order": {"agree": 5, "disagree": 0, "too_close_to_tell": 1}, "mean_difference": -0.407, "mean_absolute_difference_as_percent_of_the_mean_size": 21.8, "mean_absolute_difference_in_changes_between_members_as_percent_of_their_mean_size": 17.8}, "r²SCAN against HSE06": {"on_each_member's_sign": {"agree": 4, "disagree": 0}, "on_each_pair's_order": {"agree": 6, "disagree": 0}, "mean_difference": 0.145, "mean_absolute_difference_as_percent_of_the_mean_size": 7.8, "mean_absolute_difference_in_changes_between_members_as_percent_of_their_mean_size": 7.3}}}, {"quantity": "the level +2/+1 with the passivant, in eV over the valence edge of Si", "methods_and_checks": ["Plane-wave PAW DFT, with waves that fade out about a cutoff of 510 eV and end at 561, the one k-point (¼, ¼, ¼) and 0.01 eV of Gaussian smearing. The meta-GGA r²SCAN and the screened hybrid HSE06 each relaxed all the atoms, at a fixed lattice. The learned potential PET-MAD proposed the forms. Each defect is in its lowest held charge, and a group such as OH is whole unless a note says otherwise. A layer's band edges are calculated apart, in the same functional on a k-mesh, and lined up by the potential at its inner atoms. They are the bulk material's, and lack a thin layer's confinement, though a monolayer's are those of the lone sheet. A crystal's have r²SCAN's shift from spin–orbit coupling, which nothing else has, and a glass's lie in the tails of its bands. Against 10 measured activation energies of H₂'s reaction with dangling bonds and of the H's loss, with zero-point terms, HSE06 was 0.35 eV off on average (16% of their size). That missed our marks, but beat predicting no change between like cases. The others' mean misses were: HISS 0.36 eV (17%), r²SCAN 0.39 eV (18%). At the Si and Ge of a channel, its barriers counted from H₂ in the gas were on average 0.33 eV too low (21%), and its energies to free an H atom 0.48 eV too high (18%). Some of the measured barriers count from H₂ dissolved in the oxide, which could move that first error by 0.1 eV (6%) either way. Those are all in Si, SiGe, SiC or SiO₂, and no other material's, passivant's or step's energy was checked. r²SCAN's anharmonic X–H stretches were on average 2.6% from 12 measured ones, some of them on free surfaces. That failed our check, as it did no better between like cases than predicting no change. Against 10 measured levels of dangling bonds at Si and SiC under SiO₂, HSE06 was 0.58 eV off on average (28% of the gap). That failed our check, as it did no better between like cases than predicting no change. On Si its +1/0 levels were on average 0.31 eV too low (28%), and its 0/−1 levels 0.13 eV too high (12%). On SiC those of a C adatom over a second-layer C, which may not be the measured centre, were 2.01 eV too high (62%). Against 46 measured levels of main-group defects in bulk crystals, placed in the middle of such stacks' channels, HSE06 gave a value for 43, and was 0.13 eV off on average (7% of the gap). That missed our marks, but beat predicting no change between like cases. Against 24 measured levels of transition metals placed likewise, HSE06 was 0.18 eV off on average (13% of the gap). That passed our check. Against 9 measured levels in insulators, which are less surely assigned, HSE06 gave a value for 7, and was 0.54 eV off on average (8% of the insulator's calculated gap), mostly too low. That missed our marks, but beat predicting no change between like cases. Against 36 measured valence offsets at insulators, HSE06 was 0.73 eV off on average (36% of their size), mostly too low. That missed our marks, but beat predicting no change between like cases. HSE06's isotropic hyperfine couplings were a median of 22% from 9 measured ones. That missed our marks, but beat predicting no change between like cases."], "members": [{"member": "H", "note": "In HSE06's charge +2 the passivant has left the vacancy's neighbours, and bonds only to N131. That charge's energies and levels are those of the open vacancy with the passivant beside it. In HSE06's charge +1 the passivant has left the defect's own atoms, and bonds to Si169. Bare: In r²SCAN charge −1 lies 0.47 eV lower, by its relaxation alone, once the defect has moved to a site nearby, which isn't counted here. Bare: In r²SCAN charge −2 lies 0.80 eV lower, by its relaxation alone, once the defect has moved to a site nearby, which isn't counted here. Bare: In HSE06's charge +2 the defect's rebonding has left Si116 short of a bond, about 4 Å away and 1.1 Å into the Si from interface 1, Si(001) under Si₄O₅N₂. A carrier on such an atom counts as staying at the defect, but the place given and the model of the images don't follow it there. With the passivant: In HSE06's charge +1 a neighbouring O has moved into the vacant site and left its own, which makes another defect. So a level between such a charge and another joins two different defects. With the passivant: In charge −1 the atoms ended in different forms in HSE06 and r²SCAN, so part of their difference is one of structure. With the passivant: In HSE06's charge 0 and −1 one of the stack's own H atoms has left its bond (Si112–H119), which makes another defect. Its energy and levels include that reaction.", "HSE06": -1.51, "HISS": -1.51, "TASK": -2.16, "r²SCAN": -1.68}, {"member": "2 H", "note": "In HSE06 these two charges are never the lowest together. Bare: In r²SCAN charge −1 lies 0.47 eV lower, by its relaxation alone, once the defect has moved to a site nearby, which isn't counted here. Bare: In r²SCAN charge −2 lies 0.80 eV lower, by its relaxation alone, once the defect has moved to a site nearby, which isn't counted here. Bare: In HSE06's charge +2 the defect's rebonding has left Si116 short of a bond, about 4 Å away and 1.1 Å into the Si from interface 1, Si(001) under Si₄O₅N₂. A carrier on such an atom counts as staying at the defect, but the place given and the model of the images don't follow it there. With the passivant: In HSE06 these atoms have left their sites in the clean stack, by up to 2.2 Å: in charge 0, O224. The energies and levels of such a charge include that rearrangement. With the passivant: In charge +2 the atoms ended in different forms in HSE06 and r²SCAN, so part of their difference is one of structure.", "HSE06": -0.13, "HISS": -0.08, "TASK": -0.3, "r²SCAN": -0.61}, {"member": "3 H", "note": "Bare: In r²SCAN charge −1 lies 0.47 eV lower, by its relaxation alone, once the defect has moved to a site nearby, which isn't counted here. Bare: In r²SCAN charge −2 lies 0.80 eV lower, by its relaxation alone, once the defect has moved to a site nearby, which isn't counted here. Bare: In HSE06's charge +2 the defect's rebonding has left Si116 short of a bond, about 4 Å away and 1.1 Å into the Si from interface 1, Si(001) under Si₄O₅N₂. A carrier on such an atom counts as staying at the defect, but the place given and the model of the images don't follow it there. With the passivant: In HSE06 these atoms have left their sites in the clean stack, by up to 1.6 Å: in charge +3, Si176. The energies and levels of such a charge include that rearrangement.", "HSE06": -0.97, "HISS": -0.9, "TASK": -1.59, "r²SCAN": -1.2}, {"member": "4 H", "note": "In HSE06 these two charges are never the lowest together. Bare: In r²SCAN charge −1 lies 0.47 eV lower, by its relaxation alone, once the defect has moved to a site nearby, which isn't counted here. Bare: In r²SCAN charge −2 lies 0.80 eV lower, by its relaxation alone, once the defect has moved to a site nearby, which isn't counted here. Bare: In HSE06's charge +2 the defect's rebonding has left Si116 short of a bond, about 4 Å away and 1.1 Å into the Si from interface 1, Si(001) under Si₄O₅N₂. A carrier on such an atom counts as staying at the defect, but the place given and the model of the images don't follow it there. With the passivant: In HSE06's charge +1 one of the stack's own H atoms has left its bond (Si112–H119), which makes another defect. Its energy and levels include that reaction.", "r²SCAN": 0.18}]}, {"quantity": "the level +1/0 with the passivant, in eV over the valence edge of Si", "methods_and_checks": ["Plane-wave PAW DFT, with waves that fade out about a cutoff of 510 eV and end at 561, the one k-point (¼, ¼, ¼) and 0.01 eV of Gaussian smearing. The meta-GGA r²SCAN and the screened hybrid HSE06 each relaxed all the atoms, at a fixed lattice. The learned potential PET-MAD proposed the forms. Each defect is in its lowest held charge, and a group such as OH is whole unless a note says otherwise. A layer's band edges are calculated apart, in the same functional on a k-mesh, and lined up by the potential at its inner atoms. They are the bulk material's, and lack a thin layer's confinement, though a monolayer's are those of the lone sheet. A crystal's have r²SCAN's shift from spin–orbit coupling, which nothing else has, and a glass's lie in the tails of its bands. Against 10 measured activation energies of H₂'s reaction with dangling bonds and of the H's loss, with zero-point terms, HSE06 was 0.35 eV off on average (16% of their size). That missed our marks, but beat predicting no change between like cases. The others' mean misses were: HISS 0.36 eV (17%), r²SCAN 0.39 eV (18%). At the Si and Ge of a channel, its barriers counted from H₂ in the gas were on average 0.33 eV too low (21%), and its energies to free an H atom 0.48 eV too high (18%). Some of the measured barriers count from H₂ dissolved in the oxide, which could move that first error by 0.1 eV (6%) either way. Those are all in Si, SiGe, SiC or SiO₂, and no other material's, passivant's or step's energy was checked. r²SCAN's anharmonic X–H stretches were on average 2.6% from 12 measured ones, some of them on free surfaces. That failed our check, as it did no better between like cases than predicting no change. Against 10 measured levels of dangling bonds at Si and SiC under SiO₂, HSE06 was 0.58 eV off on average (28% of the gap). That failed our check, as it did no better between like cases than predicting no change. On Si its +1/0 levels were on average 0.31 eV too low (28%), and its 0/−1 levels 0.13 eV too high (12%). On SiC those of a C adatom over a second-layer C, which may not be the measured centre, were 2.01 eV too high (62%). Against 46 measured levels of main-group defects in bulk crystals, placed in the middle of such stacks' channels, HSE06 gave a value for 43, and was 0.13 eV off on average (7% of the gap). That missed our marks, but beat predicting no change between like cases. Against 24 measured levels of transition metals placed likewise, HSE06 was 0.18 eV off on average (13% of the gap). That passed our check. Against 9 measured levels in insulators, which are less surely assigned, HSE06 gave a value for 7, and was 0.54 eV off on average (8% of the insulator's calculated gap), mostly too low. That missed our marks, but beat predicting no change between like cases. Against 36 measured valence offsets at insulators, HSE06 was 0.73 eV off on average (36% of their size), mostly too low. That missed our marks, but beat predicting no change between like cases. HSE06's isotropic hyperfine couplings were a median of 22% from 9 measured ones. That missed our marks, but beat predicting no change between like cases."], "members": [{"member": "H", "note": "In HSE06's charge +2 the passivant has left the vacancy's neighbours, and bonds only to N131. That charge's energies and levels are those of the open vacancy with the passivant beside it. In HSE06's charge +1 the passivant has left the defect's own atoms, and bonds to Si169. Bare: In r²SCAN charge −1 lies 0.47 eV lower, by its relaxation alone, once the defect has moved to a site nearby, which isn't counted here. Bare: In r²SCAN charge −2 lies 0.80 eV lower, by its relaxation alone, once the defect has moved to a site nearby, which isn't counted here. Bare: In HSE06's charge +2 the defect's rebonding has left Si116 short of a bond, about 4 Å away and 1.1 Å into the Si from interface 1, Si(001) under Si₄O₅N₂. A carrier on such an atom counts as staying at the defect, but the place given and the model of the images don't follow it there. With the passivant: In HSE06's charge +1 a neighbouring O has moved into the vacant site and left its own, which makes another defect. So a level between such a charge and another joins two different defects. With the passivant: In charge −1 the atoms ended in different forms in HSE06 and r²SCAN, so part of their difference is one of structure. With the passivant: In HSE06's charge 0 and −1 one of the stack's own H atoms has left its bond (Si112–H119), which makes another defect. Its energy and levels include that reaction.", "HSE06": 0.76, "HISS": 0.88, "TASK": 0.53, "r²SCAN": 0.51}, {"member": "2 H", "note": "In HSE06 these two charges are never the lowest together. Bare: In r²SCAN charge −1 lies 0.47 eV lower, by its relaxation alone, once the defect has moved to a site nearby, which isn't counted here. Bare: In r²SCAN charge −2 lies 0.80 eV lower, by its relaxation alone, once the defect has moved to a site nearby, which isn't counted here. Bare: In HSE06's charge +2 the defect's rebonding has left Si116 short of a bond, about 4 Å away and 1.1 Å into the Si from interface 1, Si(001) under Si₄O₅N₂. A carrier on such an atom counts as staying at the defect, but the place given and the model of the images don't follow it there. With the passivant: In HSE06 these atoms have left their sites in the clean stack, by up to 2.2 Å: in charge 0, O224. The energies and levels of such a charge include that rearrangement. With the passivant: In charge +2 the atoms ended in different forms in HSE06 and r²SCAN, so part of their difference is one of structure.", "HSE06": -0.4, "HISS": -0.25, "TASK": -1.0, "r²SCAN": -0.69}, {"member": "3 H", "note": "Bare: In r²SCAN charge −1 lies 0.47 eV lower, by its relaxation alone, once the defect has moved to a site nearby, which isn't counted here. Bare: In r²SCAN charge −2 lies 0.80 eV lower, by its relaxation alone, once the defect has moved to a site nearby, which isn't counted here. Bare: In HSE06's charge +2 the defect's rebonding has left Si116 short of a bond, about 4 Å away and 1.1 Å into the Si from interface 1, Si(001) under Si₄O₅N₂. A carrier on such an atom counts as staying at the defect, but the place given and the model of the images don't follow it there. With the passivant: In HSE06 these atoms have left their sites in the clean stack, by up to 1.6 Å: in charge +3, Si176. The energies and levels of such a charge include that rearrangement.", "HISS": 0.73, "TASK": 0.18, "r²SCAN": 0.28}, {"member": "4 H", "note": "In HSE06 these two charges are never the lowest together. Bare: In r²SCAN charge −1 lies 0.47 eV lower, by its relaxation alone, once the defect has moved to a site nearby, which isn't counted here. Bare: In r²SCAN charge −2 lies 0.80 eV lower, by its relaxation alone, once the defect has moved to a site nearby, which isn't counted here. Bare: In HSE06's charge +2 the defect's rebonding has left Si116 short of a bond, about 4 Å away and 1.1 Å into the Si from interface 1, Si(001) under Si₄O₅N₂. A carrier on such an atom counts as staying at the defect, but the place given and the model of the images don't follow it there. With the passivant: In HSE06's charge +1 one of the stack's own H atoms has left its bond (Si112–H119), which makes another defect. Its energy and levels include that reaction.", "HSE06": -0.84, "HISS": -0.76, "TASK": -1.57, "r²SCAN": -1.11}]}, {"quantity": "the level 0/−1 with the passivant, in eV over the valence edge of Si", "methods_and_checks": ["Plane-wave PAW DFT, with waves that fade out about a cutoff of 510 eV and end at 561, the one k-point (¼, ¼, ¼) and 0.01 eV of Gaussian smearing. The meta-GGA r²SCAN and the screened hybrid HSE06 each relaxed all the atoms, at a fixed lattice. The learned potential PET-MAD proposed the forms. Each defect is in its lowest held charge, and a group such as OH is whole unless a note says otherwise. A layer's band edges are calculated apart, in the same functional on a k-mesh, and lined up by the potential at its inner atoms. They are the bulk material's, and lack a thin layer's confinement, though a monolayer's are those of the lone sheet. A crystal's have r²SCAN's shift from spin–orbit coupling, which nothing else has, and a glass's lie in the tails of its bands. Against 10 measured activation energies of H₂'s reaction with dangling bonds and of the H's loss, with zero-point terms, HSE06 was 0.35 eV off on average (16% of their size). That missed our marks, but beat predicting no change between like cases. The others' mean misses were: HISS 0.36 eV (17%), r²SCAN 0.39 eV (18%). At the Si and Ge of a channel, its barriers counted from H₂ in the gas were on average 0.33 eV too low (21%), and its energies to free an H atom 0.48 eV too high (18%). Some of the measured barriers count from H₂ dissolved in the oxide, which could move that first error by 0.1 eV (6%) either way. Those are all in Si, SiGe, SiC or SiO₂, and no other material's, passivant's or step's energy was checked. r²SCAN's anharmonic X–H stretches were on average 2.6% from 12 measured ones, some of them on free surfaces. That failed our check, as it did no better between like cases than predicting no change. Against 10 measured levels of dangling bonds at Si and SiC under SiO₂, HSE06 was 0.58 eV off on average (28% of the gap). That failed our check, as it did no better between like cases than predicting no change. On Si its +1/0 levels were on average 0.31 eV too low (28%), and its 0/−1 levels 0.13 eV too high (12%). On SiC those of a C adatom over a second-layer C, which may not be the measured centre, were 2.01 eV too high (62%). Against 46 measured levels of main-group defects in bulk crystals, placed in the middle of such stacks' channels, HSE06 gave a value for 43, and was 0.13 eV off on average (7% of the gap). That missed our marks, but beat predicting no change between like cases. Against 24 measured levels of transition metals placed likewise, HSE06 was 0.18 eV off on average (13% of the gap). That passed our check. Against 9 measured levels in insulators, which are less surely assigned, HSE06 gave a value for 7, and was 0.54 eV off on average (8% of the insulator's calculated gap), mostly too low. That missed our marks, but beat predicting no change between like cases. Against 36 measured valence offsets at insulators, HSE06 was 0.73 eV off on average (36% of their size), mostly too low. That missed our marks, but beat predicting no change between like cases. HSE06's isotropic hyperfine couplings were a median of 22% from 9 measured ones. That missed our marks, but beat predicting no change between like cases."], "members": [{"member": "H", "note": "In HSE06's charge +2 the passivant has left the vacancy's neighbours, and bonds only to N131. That charge's energies and levels are those of the open vacancy with the passivant beside it. In HSE06's charge +1 the passivant has left the defect's own atoms, and bonds to Si169. Bare: In r²SCAN charge −1 lies 0.47 eV lower, by its relaxation alone, once the defect has moved to a site nearby, which isn't counted here. Bare: In r²SCAN charge −2 lies 0.80 eV lower, by its relaxation alone, once the defect has moved to a site nearby, which isn't counted here. Bare: In HSE06's charge +2 the defect's rebonding has left Si116 short of a bond, about 4 Å away and 1.1 Å into the Si from interface 1, Si(001) under Si₄O₅N₂. A carrier on such an atom counts as staying at the defect, but the place given and the model of the images don't follow it there. With the passivant: In HSE06's charge +1 a neighbouring O has moved into the vacant site and left its own, which makes another defect. So a level between such a charge and another joins two different defects. With the passivant: In charge −1 the atoms ended in different forms in HSE06 and r²SCAN, so part of their difference is one of structure. With the passivant: In HSE06's charge 0 and −1 one of the stack's own H atoms has left its bond (Si112–H119), which makes another defect. Its energy and levels include that reaction.", "HSE06": 0.99, "HISS": 1.32, "TASK": 0.82, "r²SCAN": 0.76}, {"member": "2 H", "note": "In HSE06 these two charges are never the lowest together. Bare: In r²SCAN charge −1 lies 0.47 eV lower, by its relaxation alone, once the defect has moved to a site nearby, which isn't counted here. Bare: In r²SCAN charge −2 lies 0.80 eV lower, by its relaxation alone, once the defect has moved to a site nearby, which isn't counted here. Bare: In HSE06's charge +2 the defect's rebonding has left Si116 short of a bond, about 4 Å away and 1.1 Å into the Si from interface 1, Si(001) under Si₄O₅N₂. A carrier on such an atom counts as staying at the defect, but the place given and the model of the images don't follow it there. With the passivant: In HSE06 these atoms have left their sites in the clean stack, by up to 2.2 Å: in charge 0, O224. The energies and levels of such a charge include that rearrangement. With the passivant: In charge +2 the atoms ended in different forms in HSE06 and r²SCAN, so part of their difference is one of structure.", "HSE06": 1.83, "HISS": 2.15, "TASK": 1.82, "r²SCAN": 1.59}, {"member": "3 H", "note": "Bare: In r²SCAN charge −1 lies 0.47 eV lower, by its relaxation alone, once the defect has moved to a site nearby, which isn't counted here. Bare: In r²SCAN charge −2 lies 0.80 eV lower, by its relaxation alone, once the defect has moved to a site nearby, which isn't counted here. Bare: In HSE06's charge +2 the defect's rebonding has left Si116 short of a bond, about 4 Å away and 1.1 Å into the Si from interface 1, Si(001) under Si₄O₅N₂. A carrier on such an atom counts as staying at the defect, but the place given and the model of the images don't follow it there. With the passivant: In HSE06 these atoms have left their sites in the clean stack, by up to 1.6 Å: in charge +3, Si176. The energies and levels of such a charge include that rearrangement.", "HSE06": 1.01, "HISS": 1.32, "TASK": 0.84, "r²SCAN": 0.79}], "agreement": {"margin": 0.05, "HISS against HSE06": {"on_each_member's_sign": {"agree": 3, "disagree": 0}, "on_each_pair's_order": {"agree": 2, "disagree": 0, "too_close_to_tell": 1}, "mean_difference": 0.32, "mean_absolute_difference_as_percent_of_the_mean_size": 25.1, "mean_absolute_difference_in_changes_between_members_as_percent_of_their_mean_size": 2.4}, "TASK against HSE06": {"on_each_member's_sign": {"agree": 3, "disagree": 0}, "on_each_pair's_order": {"agree": 2, "disagree": 0, "too_close_to_tell": 1}, "mean_difference": -0.117, "mean_absolute_difference_as_percent_of_the_mean_size": 9.1, "mean_absolute_difference_in_changes_between_members_as_percent_of_their_mean_size": 19.0}, "r²SCAN against HSE06": {"on_each_member's_sign": {"agree": 3, "disagree": 0}, "on_each_pair's_order": {"agree": 2, "disagree": 0, "too_close_to_tell": 1}, "mean_difference": -0.23, "mean_absolute_difference_as_percent_of_the_mean_size": 18.0, "mean_absolute_difference_in_changes_between_members_as_percent_of_their_mean_size": 2.4}}}, {"quantity": "the level +2/0 with the passivant, in eV over the valence edge of Si", "methods_and_checks": ["Plane-wave PAW DFT, with waves that fade out about a cutoff of 510 eV and end at 561, the one k-point (¼, ¼, ¼) and 0.01 eV of Gaussian smearing. The meta-GGA r²SCAN and the screened hybrid HSE06 each relaxed all the atoms, at a fixed lattice. The learned potential PET-MAD proposed the forms. Each defect is in its lowest held charge, and a group such as OH is whole unless a note says otherwise. A layer's band edges are calculated apart, in the same functional on a k-mesh, and lined up by the potential at its inner atoms. They are the bulk material's, and lack a thin layer's confinement, though a monolayer's are those of the lone sheet. A crystal's have r²SCAN's shift from spin–orbit coupling, which nothing else has, and a glass's lie in the tails of its bands. Against 10 measured activation energies of H₂'s reaction with dangling bonds and of the H's loss, with zero-point terms, HSE06 was 0.35 eV off on average (16% of their size). That missed our marks, but beat predicting no change between like cases. The others' mean misses were: HISS 0.36 eV (17%), r²SCAN 0.39 eV (18%). At the Si and Ge of a channel, its barriers counted from H₂ in the gas were on average 0.33 eV too low (21%), and its energies to free an H atom 0.48 eV too high (18%). Some of the measured barriers count from H₂ dissolved in the oxide, which could move that first error by 0.1 eV (6%) either way. Those are all in Si, SiGe, SiC or SiO₂, and no other material's, passivant's or step's energy was checked. r²SCAN's anharmonic X–H stretches were on average 2.6% from 12 measured ones, some of them on free surfaces. That failed our check, as it did no better between like cases than predicting no change. Against 10 measured levels of dangling bonds at Si and SiC under SiO₂, HSE06 was 0.58 eV off on average (28% of the gap). That failed our check, as it did no better between like cases than predicting no change. On Si its +1/0 levels were on average 0.31 eV too low (28%), and its 0/−1 levels 0.13 eV too high (12%). On SiC those of a C adatom over a second-layer C, which may not be the measured centre, were 2.01 eV too high (62%). Against 46 measured levels of main-group defects in bulk crystals, placed in the middle of such stacks' channels, HSE06 gave a value for 43, and was 0.13 eV off on average (7% of the gap). That missed our marks, but beat predicting no change between like cases. Against 24 measured levels of transition metals placed likewise, HSE06 was 0.18 eV off on average (13% of the gap). That passed our check. Against 9 measured levels in insulators, which are less surely assigned, HSE06 gave a value for 7, and was 0.54 eV off on average (8% of the insulator's calculated gap), mostly too low. That missed our marks, but beat predicting no change between like cases. Against 36 measured valence offsets at insulators, HSE06 was 0.73 eV off on average (36% of their size), mostly too low. That missed our marks, but beat predicting no change between like cases. HSE06's isotropic hyperfine couplings were a median of 22% from 9 measured ones. That missed our marks, but beat predicting no change between like cases."], "members": [{"member": "2 H", "note": "Bare: In r²SCAN charge −1 lies 0.47 eV lower, by its relaxation alone, once the defect has moved to a site nearby, which isn't counted here. Bare: In r²SCAN charge −2 lies 0.80 eV lower, by its relaxation alone, once the defect has moved to a site nearby, which isn't counted here. Bare: In HSE06's charge +2 the defect's rebonding has left Si116 short of a bond, about 4 Å away and 1.1 Å into the Si from interface 1, Si(001) under Si₄O₅N₂. A carrier on such an atom counts as staying at the defect, but the place given and the model of the images don't follow it there. With the passivant: In HSE06 these atoms have left their sites in the clean stack, by up to 2.2 Å: in charge 0, O224. The energies and levels of such a charge include that rearrangement. With the passivant: In charge +2 the atoms ended in different forms in HSE06 and r²SCAN, so part of their difference is one of structure.", "HSE06": -0.27, "HISS": -0.17, "TASK": -0.65, "r²SCAN": -0.65}, {"member": "4 H", "note": "Bare: In r²SCAN charge −1 lies 0.47 eV lower, by its relaxation alone, once the defect has moved to a site nearby, which isn't counted here. Bare: In r²SCAN charge −2 lies 0.80 eV lower, by its relaxation alone, once the defect has moved to a site nearby, which isn't counted here. Bare: In HSE06's charge +2 the defect's rebonding has left Si116 short of a bond, about 4 Å away and 1.1 Å into the Si from interface 1, Si(001) under Si₄O₅N₂. A carrier on such an atom counts as staying at the defect, but the place given and the model of the images don't follow it there. With the passivant: In HSE06's charge +1 one of the stack's own H atoms has left its bond (Si112–H119), which makes another defect. Its energy and levels include that reaction.", "HISS": -0.08, "TASK": -0.69, "r²SCAN": -0.47}]}]}